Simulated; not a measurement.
{"material": "amorphous Si₀.₇Ta₀.₃O₂.₁₅ on GaN", "family": "amorphous insulators on GaN and silicon carbide", "design": {"channel": "GaN", "host": "Si", "guest": "Ta", "share": 0.3, "nitrogen": 0}, "what": "one periodic stack of amorphous Si₀.₇Ta₀.₃O₂.₁₅ and GaN(0001), with two interfaces", "formula": "Ga120Ta12H18N120O95Si28", "method": "Quenched from the melt with the learned potential PET-MAD, and partly relaxed in r²SCAN with the channel's inner planes held. The barriers use this stack's line-up, HSE06 edges for the channel, and dielectric-dependent PBE0 edges for the vibrating glass. The channel is two mirrored halves, whose backs are capped with hydrogen and face each other across a gap.", "check_against_measurements": {"summary": "Barriers for holes were compared with 18 photoemission values from three groups, mostly of simple oxides on GaN. A change of insulator within one group's values was 0.63 eV off, against 1.03 eV for predicting no change, but among the metal oxides alone it was hardly better than predicting no change. Barriers for electrons failed the same check (1.6 eV off, no better than no change), and oxynitrides, the interface's own dipole and the other properties are unchecked.", "properties": {"barrier for holes": {"bar": "missed, with an error in a change of 0.63 eV, where 0.5 was allowed and predicting no change gives 1.03", "least_change_taken_as_resolved": "0.65 eV"}}, "failed": {"barrier for electrons": "an error in a change of 1.63 eV, against a bar of 0.50 and 1.60 for predicting no change"}}, "known_limit": "Against 12 measured cases on GaN and SiC, ten of this method's conduction edges were within about 0.8 eV, as often high as low. MgO's was about 3 eV too low, and that of an oxide of Al and Ti 1.5 eV too high. So a change in the barrier for electrons between insulators was no better than predicting none.", "caveats": ["By our own rule, a cell is partly crystallised if its cations' strongest Bragg peak is over half a perfect crystal's. Glassy ones have 0.15 to 0.4 of it, and some lie between.", "The hybrid's gaps of these glasses can miss those of real films by about 2 eV either way. Silica's is 9.9 eV against a measured 8.9 (Afanas'ev and Stesmans, 2000), and MgO's barriers on GaN are 2.3 eV for holes and 0.1 for electrons, against a measured 1.2 and 2.8 (Supardan and colleagues, 2019)."], "against_photoemission": "This very pair wasn't compared. In the check's SiO₂ on GaN, the barrier for holes is within 0.1 eV of the median of 2 series of measurements (whose values span 1.2 eV). This design may miss by another amount.", "quench_ps": 13.8, "partly_crystallised": false, "strongest_bragg_peak_of_the_cations": 0.265, "barriers_ev": {"electrons": 2.793, "holes": 2.087}, "r2scan_gap_at_one_k_point_ev": 1.898, "largest_force_left_ev_angstrom": 0.022, "structure_from_learned_potential": {"lattice_angstrom": [[9.567, 5.524, 0.0], [-9.567, 5.524, 0.0], [0.0, 0.0, 47.991]], "sites_fractional": [["Ga", 0.0016, 0.5158, 0.5872], ["Ga", 0.1623, 0.8335, 0.5848], ["Ga", 0.0079, 0.999, 0.5778], ["Ga", 0.1627, 0.3378, 0.5854], ["Ga", 0.3511, 0.677, 0.5864], ["Ga", 0.3378, 0.1713, 0.5828], ["Ga", 0.5018, 0.4991, 0.5859], ["Ga", 0.6697, 0.8448, 0.5828], ["Ga", 0.4985, 0.9988, 0.5833], ["Ga", 0.6743, 0.3297, 0.5849], ["Ga", 0.8281, 0.6719, 0.5831], ["Ga", 0.8162, 0.1506, 0.5863], ["N", 0.1775, 0.6713, 0.5729], ["N", 0.3327, 0.0013, 0.5704], ["N", 0.17, 0.1729, 0.5715], ["N", 0.3347, 0.5011, 0.5728], ["N", 0.5025, 0.8387, 0.5687], ["N", 0.5085, 0.3366, 0.5715], ["N", 0.6583, 0.6692, 0.5706], ["N", 0.8452, 0.0045, 0.5694], ["N", 0.6635, 0.1627, 0.5699], ["N", 0.8321, 0.5049, 0.572], ["N", 0.9983, 0.8292, 0.5692], ["N", 0.989, 0.3339, 0.575], ["Ga", 0.1691, 0.6673, 0.5315], ["Ga", 0.3336, 0.9998, 0.5303], ["Ga", 0.1685, 0.1691, 0.5298], ["Ga", 0.3345, 0.5013, 0.5315], ["Ga", 0.4994, 0.8336, 0.5295], ["Ga", 0.5022, 0.3346, 0.5307], ["Ga", 0.6646, 0.6666, 0.5304], ["Ga", 0.8334, 0.0007, 0.5292], ["Ga", 0.666, 0.1658, 0.53], ["Ga", 0.8333, 0.5001, 0.5309], ["Ga", 0.0, 0.8315, 0.529], ["Ga", 0.9975, 0.3334, 0.5322], ["N", 0.0, 0.5, 0.5172], ["N", 0.1667, 0.8333, 0.5172], ["N", 0.0, 0.0, 0.5172], ["N", 0.1667, 0.3333, 0.5172], ["N", 0.3333, 0.6667, 0.5172], ["N", 0.3333, 0.1667, 0.5172], ["N", 0.5, 0.5, 0.5172], ["N", 0.6667, 0.8333, 0.5172], ["N", 0.5, 0.0, 0.5172], ["N", 0.6667, 0.3333, 0.5172], ["N", 0.8333, 0.6667, 0.5172], ["N", 0.8333, 0.1667, 0.5172], ["Ga", 0.0, 0.5, 0.4764], ["Ga", 0.1667, 0.8333, 0.4764], ["Ga", 0.0, 0.0, 0.4764], ["Ga", 0.1667, 0.3333, 0.4764], ["Ga", 0.3333, 0.6667, 0.4764], ["Ga", 0.3333, 0.1667, 0.4764], ["Ga", 0.5, 0.5, 0.4764], ["Ga", 0.6667, 0.8333, 0.4764], ["Ga", 0.5, 0.0, 0.4764], ["Ga", 0.6667, 0.3333, 0.4764], ["Ga", 0.8333, 0.6667, 0.4764], ["Ga", 0.8333, 0.1667, 0.4764], ["N", 0.1667, 0.6667, 0.4631], ["N", 0.3333, 1.0, 0.4631], ["N", 0.1667, 0.1667, 0.4631], ["N", 0.3333, 0.5, 0.4631], ["N", 0.5, 0.8333, 0.4631], ["N", 0.5, 0.3333, 0.4631], ["N", 0.6667, 0.6667, 0.4631], ["N", 0.8333, 1.0, 0.4631], ["N", 0.6667, 0.1667, 0.4631], ["N", 0.8333, 0.5, 0.4631], ["N", 0.0, 0.8333, 0.4631], ["N", 1.0, 0.3333, 0.4631], ["Ga", 0.1667, 0.6667, 0.4223], ["Ga", 0.3333, 1.0, 0.4223], ["Ga", 0.1667, 0.1667, 0.4223], ["Ga", 0.3333, 0.5, 0.4223], ["Ga", 0.5, 0.8333, 0.4223], ["Ga", 0.5, 0.3333, 0.4223], ["Ga", 0.6667, 0.6667, 0.4223], ["Ga", 0.8333, 1.0, 0.4223], ["Ga", 0.6667, 0.1667, 0.4223], ["Ga", 0.8333, 0.5, 0.4223], ["Ga", 0.0, 0.8333, 0.4223], ["Ga", 1.0, 0.3333, 0.4223], ["N", 0.0, 0.5, 0.409], ["N", 0.1667, 0.8333, 0.409], ["N", 0.0, 0.0, 0.409], ["N", 0.1667, 0.3333, 0.409], ["N", 0.3333, 0.6667, 0.409], ["N", 0.3333, 0.1667, 0.409], ["N", 0.5, 0.5, 0.409], ["N", 0.6667, 0.8333, 0.409], ["N", 0.5, 0.0, 0.409], ["N", 0.6667, 0.3333, 0.409], ["N", 0.8333, 0.6667, 0.409], ["N", 0.8333, 0.1667, 0.409], ["Ga", 0.0, 0.5, 0.3682], ["Ga", 0.1667, 0.8333, 0.3682], ["Ga", 0.0, 0.0, 0.3682], ["Ga", 0.1667, 0.3333, 0.3682], ["Ga", 0.3333, 0.6667, 0.3682], ["Ga", 0.3333, 0.1667, 0.3682], ["Ga", 0.5, 0.5, 0.3682], ["Ga", 0.6667, 0.8333, 0.3682], ["Ga", 0.5, 0.0, 0.3682], ["Ga", 0.6667, 0.3333, 0.3682], ["Ga", 0.8333, 0.6667, 0.3682], ["Ga", 0.8333, 0.1667, 0.3682], ["N", 0.1667, 0.6667, 0.3548], ["N", 0.3333, 1.0, 0.3548], ["N", 0.1667, 0.1667, 0.3548], ["N", 0.3333, 0.5, 0.3548], ["N", 0.5, 0.8333, 0.3548], ["N", 0.5, 0.3333, 0.3548], ["N", 0.6667, 0.6667, 0.3548], ["N", 0.8333, 1.0, 0.3548], ["N", 0.6667, 0.1667, 0.3548], ["N", 0.8333, 0.5, 0.3548], ["N", 0.0, 0.8333, 0.3548], ["N", 1.0, 0.3333, 0.3548], ["H", 0.3333, 1.0, 0.3336], ["H", 0.1667, 0.1667, 0.3336], ["H", 0.3333, 0.5, 0.3336], ["H", 0.5, 0.8333, 0.3336], ["H", 0.6667, 0.6667, 0.3336], ["H", 0.6667, 0.1667, 0.3336], ["H", 0.8333, 0.5, 0.3336], ["H", 0.0, 0.8333, 0.3336], ["H", 1.0, 0.3333, 0.3336], ["Ga", 0.0087, 0.4958, 0.0011], ["Ga", 0.1704, 0.8286, 0.9991], ["Ga", 0.9995, 0.9972, 0.0024], ["Ga", 0.1655, 0.3318, 0.9992], ["Ga", 0.3318, 0.6664, 0.0021], ["Ga", 0.3262, 0.1583, 0.9978], ["Ga", 0.4944, 0.5017, 0.9982], ["Ga", 0.6675, 0.8305, 0.0007], ["Ga", 0.5024, 0.9938, 0.9986], ["Ga", 0.6668, 0.3295, 0.0041], ["Ga", 0.8334, 0.664, 0.9992], ["Ga", 0.8359, 0.1648, 1.0], ["N", 0.1624, 0.6651, 0.0153], ["N", 0.3373, 0.9977, 0.0124], ["N", 0.1661, 0.1639, 0.0137], ["N", 0.3304, 0.4988, 0.0141], ["N", 0.504, 0.8316, 0.0141], ["N", 0.4969, 0.3302, 0.0104], ["N", 0.6659, 0.6601, 0.013], ["N", 0.8336, 0.9986, 0.014], ["N", 0.6677, 0.1649, 0.0135], ["N", 0.8357, 0.4978, 0.0116], ["N", 0.9998, 0.8279, 0.0134], ["N", 0.001, 0.3276, 0.0152], ["Ga", 0.1661, 0.667, 0.0548], ["Ga", 0.3341, 0.9996, 0.0532], ["Ga", 0.1667, 0.167, 0.054], ["Ga", 0.3324, 0.4997, 0.0541], ["Ga", 0.5008, 0.8334, 0.0542], ["Ga", 0.4979, 0.3329, 0.0535], ["Ga", 0.6663, 0.6656, 0.0536], ["Ga", 0.8334, 0.0002, 0.0543], ["Ga", 0.6669, 0.1651, 0.0543], ["Ga", 0.8352, 0.5012, 0.054], ["Ga", 0.0005, 0.8323, 0.054], ["Ga", 0.0007, 0.3323, 0.0546], ["N", 0.0, 0.5, 0.0675], ["N", 0.1667, 0.8333, 0.0675], ["N", 0.0, 0.0, 0.0675], ["N", 0.1667, 0.3333, 0.0675], ["N", 0.3333, 0.6667, 0.0675], ["N", 0.3333, 0.1667, 0.0675], ["N", 0.5, 0.5, 0.0675], ["N", 0.6667, 0.8333, 0.0675], ["N", 0.5, 0.0, 0.0675], ["N", 0.6667, 0.3333, 0.0675], ["N", 0.8333, 0.6667, 0.0675], ["N", 0.8333, 0.1667, 0.0675], ["Ga", 0.0, 0.5, 0.1082], ["Ga", 0.1667, 0.8333, 0.1082], ["Ga", 0.0, 0.0, 0.1082], ["Ga", 0.1667, 0.3333, 0.1082], ["Ga", 0.3333, 0.6667, 0.1082], ["Ga", 0.3333, 0.1667, 0.1082], ["Ga", 0.5, 0.5, 0.1082], ["Ga", 0.6667, 0.8333, 0.1082], ["Ga", 0.5, 0.0, 0.1082], ["Ga", 0.6667, 0.3333, 0.1082], ["Ga", 0.8333, 0.6667, 0.1082], ["Ga", 0.8333, 0.1667, 0.1082], ["N", 0.1667, 0.6667, 0.1216], ["N", 0.3333, 1.0, 0.1216], ["N", 0.1667, 0.1667, 0.1216], ["N", 0.3333, 0.5, 0.1216], ["N", 0.5, 0.8333, 0.1216], ["N", 0.5, 0.3333, 0.1216], ["N", 0.6667, 0.6667, 0.1216], ["N", 0.8333, 1.0, 0.1216], ["N", 0.6667, 0.1667, 0.1216], ["N", 0.8333, 0.5, 0.1216], ["N", 0.0, 0.8333, 0.1216], ["N", 1.0, 0.3333, 0.1216], ["Ga", 0.1667, 0.6667, 0.1624], ["Ga", 0.3333, 1.0, 0.1624], ["Ga", 0.1667, 0.1667, 0.1624], ["Ga", 0.3333, 0.5, 0.1624], ["Ga", 0.5, 0.8333, 0.1624], ["Ga", 0.5, 0.3333, 0.1624], ["Ga", 0.6667, 0.6667, 0.1624], ["Ga", 0.8333, 1.0, 0.1624], ["Ga", 0.6667, 0.1667, 0.1624], ["Ga", 0.8333, 0.5, 0.1624], ["Ga", 0.0, 0.8333, 0.1624], ["Ga", 1.0, 0.3333, 0.1624], ["N", 0.0, 0.5, 0.1757], ["N", 0.1667, 0.8333, 0.1757], ["N", 0.0, 0.0, 0.1757], ["N", 0.1667, 0.3333, 0.1757], ["N", 0.3333, 0.6667, 0.1757], ["N", 0.3333, 0.1667, 0.1757], ["N", 0.5, 0.5, 0.1757], ["N", 0.6667, 0.8333, 0.1757], ["N", 0.5, 0.0, 0.1757], ["N", 0.6667, 0.3333, 0.1757], ["N", 0.8333, 0.6667, 0.1757], ["N", 0.8333, 0.1667, 0.1757], ["Ga", 0.0, 0.5, 0.2165], ["Ga", 0.1667, 0.8333, 0.2165], ["Ga", 0.0, 0.0, 0.2165], ["Ga", 0.1667, 0.3333, 0.2165], ["Ga", 0.3333, 0.6667, 0.2165], ["Ga", 0.3333, 0.1667, 0.2165], ["Ga", 0.5, 0.5, 0.2165], ["Ga", 0.6667, 0.8333, 0.2165], ["Ga", 0.5, 0.0, 0.2165], ["Ga", 0.6667, 0.3333, 0.2165], ["Ga", 0.8333, 0.6667, 0.2165], ["Ga", 0.8333, 0.1667, 0.2165], ["N", 0.1667, 0.6667, 0.2298], ["N", 0.3333, 1.0, 0.2298], ["N", 0.1667, 0.1667, 0.2298], ["N", 0.3333, 0.5, 0.2298], ["N", 0.5, 0.8333, 0.2298], ["N", 0.5, 0.3333, 0.2298], ["N", 0.6667, 0.6667, 0.2298], ["N", 0.8333, 1.0, 0.2298], ["N", 0.6667, 0.1667, 0.2298], ["N", 0.8333, 0.5, 0.2298], ["N", 0.0, 0.8333, 0.2298], ["N", 1.0, 0.3333, 0.2298], ["H", 0.3333, 1.0, 0.2511], ["H", 0.1667, 0.1667, 0.2511], ["H", 0.3333, 0.5, 0.2511], ["H", 0.5, 0.8333, 0.2511], ["H", 0.6667, 0.6667, 0.2511], ["H", 0.6667, 0.1667, 0.2511], ["H", 0.8333, 0.5, 0.2511], ["H", 0.0, 0.8333, 0.2511], ["H", 1.0, 0.3333, 0.2511], ["O", 0.9925, 0.3411, 0.9174], ["Ta", 0.5001, 0.42, 0.8901], ["O", 0.3629, 0.1944, 0.6214], ["O", 0.9944, 0.9563, 0.9627], ["O", 0.605, 0.4027, 0.7226], ["O", 0.5056, 0.1099, 0.9182], ["O", 0.6446, 0.5122, 0.9153], ["O", 0.1005, 0.7826, 0.8503], ["O", 0.21, 0.9631, 0.8113], ["O", 0.7594, 0.6631, 0.6978], ["O", 0.308, 0.7174, 0.9682], ["O", 0.0182, 0.6375, 0.6175], ["Ta", 0.7261, 0.3811, 0.7495], ["O", 0.3199, 0.0364, 0.6771], ["O", 0.3034, 0.298, 0.6613], ["O", 0.8586, 0.1823, 0.8744], ["O", 0.1051, 0.0749, 0.78], ["Si", 0.3982, 0.3841, 0.801], ["O", 0.6689, 0.0057, 0.9118], ["Ta", 0.7534, 0.5849, 0.8181], ["Si", 0.4406, 0.0446, 0.7549], ["O", 0.4479, 0.7365, 0.6205], ["O", 0.7076, 0.926, 0.8608], ["Ta", 0.3226, 0.0188, 0.639], ["O", 0.9536, 0.9313, 0.8681], ["O", 0.445, 0.7418, 0.8063], ["O", 0.7114, 0.8398, 0.964], ["Si", 0.3035, 0.7066, 0.8232], ["Si", 0.1772, 0.3303, 0.6551], ["Si", 0.1524, 0.9794, 0.9491], ["O", 0.4621, 0.8855, 0.6732], ["Ta", 0.5411, 0.8393, 0.7736], ["Ta", 0.841, 0.5452, 0.9242], ["O", 0.1814, 0.7144, 0.8046], ["O", 0.1323, 0.3417, 0.8708], ["Si", 0.1026, 0.7975, 0.8168], ["O", 0.1613, 0.3486, 0.6226], ["O", 0.5616, 0.2058, 0.7553], ["O", 0.3722, 0.4473, 0.7722], ["O", 0.8717, 0.5292, 0.8368], ["O", 0.0225, 0.1279, 0.905], ["Ta", 0.9099, 0.9511, 0.7813], ["O", 0.5506, 0.4921, 0.674], ["O", 0.9442, 0.7595, 0.6608], ["O", 0.734, 0.289, 0.6194], ["O", 0.543, 0.2722, 0.6561], ["O", 0.8965, 0.0958, 0.765], ["O", 0.5649, 0.0151, 0.9633], ["Si", 0.8916, 0.0863, 0.6823], ["O", 0.9475, 0.7557, 0.803], ["O", 0.4133, 0.6928, 0.7515], ["O", 0.1662, 0.8504, 0.9609], ["Si", 0.4679, 0.103, 0.8855], ["O", 0.7611, 0.4926, 0.7804], ["O", 0.5293, 0.5852, 0.726], ["Ta", 0.9441, 0.8229, 0.7083], ["Si", 0.8166, 0.5196, 0.8691], ["O", 0.8033, 0.3817, 0.9465], ["O", 0.1602, 0.934, 0.6165], ["Ta", 0.7381, 0.6601, 0.6511], ["O", 0.8193, 0.2745, 0.7501], ["O", 0.1943, 0.6991, 0.8924], ["O", 0.3522, 0.8177, 0.848], ["Ta", 0.5795, 0.8842, 0.6447], ["O", 0.2489, 0.6748, 0.7043], ["Si", 0.9164, 0.4509, 0.6946], ["O", 0.4669, 0.5201, 0.9615], ["Si", 0.0422, 0.6924, 0.6496], ["O", 0.2082, 0.8038, 0.6544], ["O", 0.4152, 0.9644, 0.7251], ["O", 0.7498, 0.7361, 0.8356], ["O", 0.3124, 0.9785, 0.8791], ["O", 0.83, 0.6792, 0.9583], ["O", 0.2781, 0.1219, 0.9609], ["O", 0.7889, 0.3237, 0.6768], ["Si", 0.2647, 0.4396, 0.8514], ["O", 0.7033, 0.8254, 0.7795], ["O", 0.4646, 0.9603, 0.7799], ["O", 0.3593, 0.3601, 0.9174], ["Si", 0.1921, 0.509, 0.7016], ["Ta", 0.2304, 0.6765, 0.9322], ["Si", 0.9877, 0.9696, 0.9007], ["Si", 0.237, 0.8172, 0.8694], ["O", 0.869, 0.19, 0.9629], ["O", 0.0268, 0.4111, 0.7067], ["O", 0.0297, 0.207, 0.6669], ["O", 0.2907, 0.033, 0.7589], ["O", 0.5859, 0.0863, 0.8678], ["O", 0.894, 0.9865, 0.8191], ["O", 0.2799, 0.5386, 0.9268], ["Si", 0.4597, 0.3594, 0.6491], ["O", 0.9184, 0.8527, 0.7447], ["O", 0.4663, 0.2455, 0.8779], ["O", 0.7536, 0.0288, 0.6636], ["O", 0.8038, 0.4092, 0.8924], ["O", 0.6509, 0.9886, 0.7455], ["O", 0.5261, 0.4812, 0.6244], ["Si", 0.7095, 0.3389, 0.6497], ["O", 0.3751, 0.23, 0.7953], ["O", 0.4121, 0.5006, 0.8684], ["O", 0.8651, 0.5034, 0.7212], ["O", 0.236, 0.5528, 0.8365], ["Si", 0.0031, 0.2521, 0.8919], ["Si", 0.8036, 0.1244, 0.7426], ["Si", 0.8242, 0.8957, 0.8474], ["O", 0.1969, 0.3244, 0.9623], ["O", 0.6423, 0.761, 0.6568], ["Si", 0.3245, 0.4348, 0.9434], ["O", 0.2591, 0.4555, 0.7251], ["O", 0.847, 0.8567, 0.9173], ["O", 0.8, 0.7391, 0.6165], ["Si", 0.5367, 0.9897, 0.9308], ["O", 0.6968, 0.9826, 0.611], ["O", 0.0049, 0.5688, 0.6716], ["Si", 0.9285, 0.3385, 0.9479], ["Ta", 0.3052, 0.8637, 0.6951], ["O", 0.2253, 0.478, 0.6705], ["O", 0.115, 0.8319, 0.7077], ["O", 0.2854, 0.3581, 0.8249], ["Si", 0.7029, 0.0494, 0.8791], ["O", 0.0526, 0.4679, 0.9656], ["O", 0.8659, 0.1349, 0.712], ["O", 0.5599, 0.4905, 0.8085], ["O", 0.1169, 0.9636, 0.916], ["O", 0.4661, 0.9935, 0.6229], ["Si", 0.8343, 0.8287, 0.9501], ["Si", 0.3918, 0.5388, 0.745], ["Si", 0.2473, 0.0775, 0.7876], ["O", 0.8912, 0.656, 0.8891], ["O", 0.9359, 0.9661, 0.6898], ["Si", 0.6047, 0.5273, 0.7065], ["O", 0.7633, 0.5038, 0.6455], ["O", 0.4023, 0.8426, 0.9223], ["O", 0.0284, 0.6263, 0.9322], ["O", 0.6632, 0.4939, 0.858]]}, "structure_after_r2scan": {"lattice_angstrom": [[9.567, 5.524, 0.0], [-9.567, 5.524, 0.0], [0.0, 0.0, 47.991]], "sites_fractional": [["Ga", 0.0009, 0.5159, 0.5872], ["Ga", 0.1612, 0.8337, 0.5851], ["Ga", 0.0083, 0.9985, 0.5793], ["Ga", 0.1613, 0.3351, 0.5854], ["Ga", 0.3501, 0.6753, 0.5865], ["Ga", 0.3373, 0.1707, 0.5832], ["Ga", 0.5018, 0.4978, 0.5861], ["Ga", 0.6693, 0.8433, 0.5833], ["Ga", 0.4978, 0.9967, 0.5837], ["Ga", 0.6746, 0.3279, 0.5848], ["Ga", 0.8271, 0.6707, 0.5837], ["Ga", 0.8159, 0.1505, 0.5867], ["N", 0.1772, 0.6717, 0.573], ["N", 0.3325, 0.0011, 0.5706], ["N", 0.17, 0.1715, 0.5713], ["N", 0.3337, 0.4991, 0.5731], ["N", 0.5019, 0.8372, 0.5688], ["N", 0.5085, 0.3354, 0.5716], ["N", 0.6576, 0.668, 0.5706], ["N", 0.8453, 0.004, 0.57], ["N", 0.6629, 0.1606, 0.57], ["N", 0.8312, 0.5039, 0.572], ["N", 0.9967, 0.8282, 0.5695], ["N", 0.9891, 0.3343, 0.5749], ["Ga", 0.1692, 0.6676, 0.5316], ["Ga", 0.3337, 0.9999, 0.5305], ["Ga", 0.1681, 0.1685, 0.53], ["Ga", 0.3343, 0.5009, 0.5316], ["Ga", 0.4995, 0.8337, 0.5296], ["Ga", 0.5022, 0.3344, 0.5309], ["Ga", 0.6646, 0.6665, 0.5305], ["Ga", 0.8339, 0.0008, 0.5297], ["Ga", 0.6658, 0.1654, 0.5301], ["Ga", 0.8331, 0.5003, 0.531], ["Ga", 0.9997, 0.8316, 0.5293], ["Ga", 0.9973, 0.3334, 0.5323], ["N", 0.0, 0.5, 0.5172], ["N", 0.1667, 0.8333, 0.5172], ["N", 0.0, 0.0, 0.5172], ["N", 0.1667, 0.3333, 0.5172], ["N", 0.3333, 0.6667, 0.5172], ["N", 0.3333, 0.1667, 0.5172], ["N", 0.5, 0.5, 0.5172], ["N", 0.6667, 0.8333, 0.5172], ["N", 0.5, 0.0, 0.5172], ["N", 0.6667, 0.3333, 0.5172], ["N", 0.8333, 0.6667, 0.5172], ["N", 0.8333, 0.1667, 0.5172], ["Ga", 0.0, 0.5, 0.4764], ["Ga", 0.1667, 0.8333, 0.4764], ["Ga", 0.0, 0.0, 0.4764], ["Ga", 0.1667, 0.3333, 0.4764], ["Ga", 0.3333, 0.6667, 0.4764], ["Ga", 0.3333, 0.1667, 0.4764], ["Ga", 0.5, 0.5, 0.4764], ["Ga", 0.6667, 0.8333, 0.4764], ["Ga", 0.5, 0.0, 0.4764], ["Ga", 0.6667, 0.3333, 0.4764], ["Ga", 0.8333, 0.6667, 0.4764], ["Ga", 0.8333, 0.1667, 0.4764], ["N", 0.1667, 0.6667, 0.4631], ["N", 0.3333, 1.0, 0.4631], ["N", 0.1667, 0.1667, 0.4631], ["N", 0.3333, 0.5, 0.4631], ["N", 0.5, 0.8333, 0.4631], ["N", 0.5, 0.3333, 0.4631], ["N", 0.6667, 0.6667, 0.4631], ["N", 0.8333, 1.0, 0.4631], ["N", 0.6667, 0.1667, 0.4631], ["N", 0.8333, 0.5, 0.4631], ["N", 0.0, 0.8333, 0.4631], ["N", 1.0, 0.3333, 0.4631], ["Ga", 0.1667, 0.6667, 0.4223], ["Ga", 0.3333, 1.0, 0.4223], ["Ga", 0.1667, 0.1667, 0.4223], ["Ga", 0.3333, 0.5, 0.4223], ["Ga", 0.5, 0.8333, 0.4223], ["Ga", 0.5, 0.3333, 0.4223], ["Ga", 0.6667, 0.6667, 0.4223], ["Ga", 0.8333, 1.0, 0.4223], ["Ga", 0.6667, 0.1667, 0.4223], ["Ga", 0.8333, 0.5, 0.4223], ["Ga", 0.0, 0.8333, 0.4223], ["Ga", 1.0, 0.3333, 0.4223], ["N", 0.0, 0.5, 0.409], ["N", 0.1667, 0.8333, 0.409], ["N", 0.0, 0.0, 0.409], ["N", 0.1667, 0.3333, 0.409], ["N", 0.3333, 0.6667, 0.409], ["N", 0.3333, 0.1667, 0.409], ["N", 0.5, 0.5, 0.409], ["N", 0.6667, 0.8333, 0.409], ["N", 0.5, 0.0, 0.409], ["N", 0.6667, 0.3333, 0.409], ["N", 0.8333, 0.6667, 0.409], ["N", 0.8333, 0.1667, 0.409], ["Ga", 0.0, 0.5, 0.3682], ["Ga", 0.1667, 0.8333, 0.3682], ["Ga", 0.0, 0.0, 0.3682], ["Ga", 0.1667, 0.3333, 0.3682], ["Ga", 0.3333, 0.6667, 0.3682], ["Ga", 0.3333, 0.1667, 0.3682], ["Ga", 0.5, 0.5, 0.3682], ["Ga", 0.6667, 0.8333, 0.3682], ["Ga", 0.5, 0.0, 0.3682], ["Ga", 0.6667, 0.3333, 0.3682], ["Ga", 0.8333, 0.6667, 0.3682], ["Ga", 0.8333, 0.1667, 0.3682], ["N", 0.1667, 0.6667, 0.3548], ["N", 0.3333, 1.0, 0.3548], ["N", 0.1667, 0.1667, 0.3548], ["N", 0.3333, 0.5, 0.3548], ["N", 0.5, 0.8333, 0.3548], ["N", 0.5, 0.3333, 0.3548], ["N", 0.6667, 0.6667, 0.3548], ["N", 0.8333, 1.0, 0.3548], ["N", 0.6667, 0.1667, 0.3548], ["N", 0.8333, 0.5, 0.3548], ["N", 0.0, 0.8333, 0.3548], ["N", 1.0, 0.3333, 0.3548], ["H", 0.3333, 1.0, 0.3336], ["H", 0.1667, 0.1667, 0.3336], ["H", 0.3333, 0.5, 0.3336], ["H", 0.5, 0.8333, 0.3336], ["H", 0.6667, 0.6667, 0.3336], ["H", 0.6667, 0.1667, 0.3336], ["H", 0.8333, 0.5, 0.3336], ["H", 0.0, 0.8333, 0.3336], ["H", 1.0, 0.3333, 0.3336], ["Ga", 0.0082, 0.4977, 0.0012], ["Ga", 0.1699, 0.8306, 0.9989], ["Ga", 0.9992, 0.9993, 0.0025], ["Ga", 0.1661, 0.3339, 0.9993], ["Ga", 0.3309, 0.6688, 0.0016], ["Ga", 0.326, 0.1599, 0.998], ["Ga", 0.4937, 0.5039, 0.9982], ["Ga", 0.6672, 0.8327, 0.0008], ["Ga", 0.5024, 0.9968, 0.9987], ["Ga", 0.6666, 0.331, 0.0034], ["Ga", 0.833, 0.6661, 0.9991], ["Ga", 0.836, 0.1679, 0.9998], ["N", 0.1624, 0.6673, 0.0152], ["N", 0.3366, 0.9993, 0.0124], ["N", 0.166, 0.1658, 0.0137], ["N", 0.3304, 0.5016, 0.0141], ["N", 0.5033, 0.8336, 0.0138], ["N", 0.4968, 0.3322, 0.0103], ["N", 0.6658, 0.6622, 0.013], ["N", 0.8338, 0.0012, 0.0139], ["N", 0.6679, 0.167, 0.0136], ["N", 0.8351, 0.4997, 0.0116], ["N", 0.9995, 0.83, 0.0133], ["N", 0.0015, 0.3299, 0.0151], ["Ga", 0.1662, 0.6674, 0.0547], ["Ga", 0.3339, 0.9997, 0.0532], ["Ga", 0.1667, 0.1673, 0.054], ["Ga", 0.3323, 0.5001, 0.054], ["Ga", 0.5005, 0.8336, 0.054], ["Ga", 0.498, 0.3331, 0.0533], ["Ga", 0.6663, 0.6659, 0.0536], ["Ga", 0.8334, 0.0007, 0.0542], ["Ga", 0.6669, 0.1655, 0.0542], ["Ga", 0.8349, 0.5013, 0.0539], ["Ga", 0.0004, 0.8325, 0.0539], ["Ga", 0.0008, 0.3325, 0.0545], ["N", 0.0, 0.5, 0.0675], ["N", 0.1667, 0.8333, 0.0675], ["N", 0.0, 0.0, 0.0675], ["N", 0.1667, 0.3333, 0.0675], ["N", 0.3333, 0.6667, 0.0675], ["N", 0.3333, 0.1667, 0.0675], ["N", 0.5, 0.5, 0.0675], ["N", 0.6667, 0.8333, 0.0675], ["N", 0.5, 0.0, 0.0675], ["N", 0.6667, 0.3333, 0.0675], ["N", 0.8333, 0.6667, 0.0675], ["N", 0.8333, 0.1667, 0.0675], ["Ga", 0.0, 0.5, 0.1082], ["Ga", 0.1667, 0.8333, 0.1082], ["Ga", 0.0, 0.0, 0.1082], ["Ga", 0.1667, 0.3333, 0.1082], ["Ga", 0.3333, 0.6667, 0.1082], ["Ga", 0.3333, 0.1667, 0.1082], ["Ga", 0.5, 0.5, 0.1082], ["Ga", 0.6667, 0.8333, 0.1082], ["Ga", 0.5, 0.0, 0.1082], ["Ga", 0.6667, 0.3333, 0.1082], ["Ga", 0.8333, 0.6667, 0.1082], ["Ga", 0.8333, 0.1667, 0.1082], ["N", 0.1667, 0.6667, 0.1216], ["N", 0.3333, 1.0, 0.1216], ["N", 0.1667, 0.1667, 0.1216], ["N", 0.3333, 0.5, 0.1216], ["N", 0.5, 0.8333, 0.1216], ["N", 0.5, 0.3333, 0.1216], ["N", 0.6667, 0.6667, 0.1216], ["N", 0.8333, 1.0, 0.1216], ["N", 0.6667, 0.1667, 0.1216], ["N", 0.8333, 0.5, 0.1216], ["N", 0.0, 0.8333, 0.1216], ["N", 1.0, 0.3333, 0.1216], ["Ga", 0.1667, 0.6667, 0.1624], ["Ga", 0.3333, 1.0, 0.1624], ["Ga", 0.1667, 0.1667, 0.1624], ["Ga", 0.3333, 0.5, 0.1624], ["Ga", 0.5, 0.8333, 0.1624], ["Ga", 0.5, 0.3333, 0.1624], ["Ga", 0.6667, 0.6667, 0.1624], ["Ga", 0.8333, 1.0, 0.1624], ["Ga", 0.6667, 0.1667, 0.1624], ["Ga", 0.8333, 0.5, 0.1624], ["Ga", 0.0, 0.8333, 0.1624], ["Ga", 1.0, 0.3333, 0.1624], ["N", 0.0, 0.5, 0.1757], ["N", 0.1667, 0.8333, 0.1757], ["N", 0.0, 0.0, 0.1757], ["N", 0.1667, 0.3333, 0.1757], ["N", 0.3333, 0.6667, 0.1757], ["N", 0.3333, 0.1667, 0.1757], ["N", 0.5, 0.5, 0.1757], ["N", 0.6667, 0.8333, 0.1757], ["N", 0.5, 0.0, 0.1757], ["N", 0.6667, 0.3333, 0.1757], ["N", 0.8333, 0.6667, 0.1757], ["N", 0.8333, 0.1667, 0.1757], ["Ga", 0.0, 0.5, 0.2165], ["Ga", 0.1667, 0.8333, 0.2165], ["Ga", 0.0, 0.0, 0.2165], ["Ga", 0.1667, 0.3333, 0.2165], ["Ga", 0.3333, 0.6667, 0.2165], ["Ga", 0.3333, 0.1667, 0.2165], ["Ga", 0.5, 0.5, 0.2165], ["Ga", 0.6667, 0.8333, 0.2165], ["Ga", 0.5, 0.0, 0.2165], ["Ga", 0.6667, 0.3333, 0.2165], ["Ga", 0.8333, 0.6667, 0.2165], ["Ga", 0.8333, 0.1667, 0.2165], ["N", 0.1667, 0.6667, 0.2298], ["N", 0.3333, 1.0, 0.2298], ["N", 0.1667, 0.1667, 0.2298], ["N", 0.3333, 0.5, 0.2298], ["N", 0.5, 0.8333, 0.2298], ["N", 0.5, 0.3333, 0.2298], ["N", 0.6667, 0.6667, 0.2298], ["N", 0.8333, 1.0, 0.2298], ["N", 0.6667, 0.1667, 0.2298], ["N", 0.8333, 0.5, 0.2298], ["N", 0.0, 0.8333, 0.2298], ["N", 1.0, 0.3333, 0.2298], ["H", 0.3333, 1.0, 0.2511], ["H", 0.1667, 0.1667, 0.2511], ["H", 0.3333, 0.5, 0.2511], ["H", 0.5, 0.8333, 0.2511], ["H", 0.6667, 0.6667, 0.2511], ["H", 0.6667, 0.1667, 0.2511], ["H", 0.8333, 0.5, 0.2511], ["H", 0.0, 0.8333, 0.2511], ["H", 1.0, 0.3333, 0.2511], ["O", 0.9894, 0.3486, 0.9171], ["Ta", 0.4966, 0.4281, 0.8897], ["O", 0.3622, 0.1957, 0.622], ["O", 0.9916, 0.9596, 0.9627], ["O", 0.6027, 0.3871, 0.7219], ["O", 0.4999, 0.1165, 0.9176], ["O", 0.6422, 0.5237, 0.9144], ["O", 0.0957, 0.7888, 0.8499], ["O", 0.2127, 0.9654, 0.8111], ["O", 0.7534, 0.6492, 0.6976], ["O", 0.3038, 0.7208, 0.9679], ["O", 0.0146, 0.6366, 0.6175], ["Ta", 0.7251, 0.3751, 0.7501], ["O", 0.3191, 0.0335, 0.6775], ["O", 0.2993, 0.2897, 0.6619], ["O", 0.8558, 0.1892, 0.8741], ["O", 0.0997, 0.0677, 0.78], ["Si", 0.3897, 0.3868, 0.8008], ["O", 0.6665, 0.0157, 0.9116], ["Ta", 0.744, 0.5881, 0.8179], ["Si", 0.4388, 0.0392, 0.7555], ["O", 0.4443, 0.7312, 0.6207], ["O", 0.7039, 0.9319, 0.861], ["Ta", 0.319, 0.0148, 0.6395], ["O", 0.9501, 0.9395, 0.8682], ["O", 0.4277, 0.7269, 0.8052], ["O", 0.7097, 0.8444, 0.964], ["Si", 0.2914, 0.7037, 0.8226], ["Si", 0.1707, 0.3172, 0.6551], ["Si", 0.1497, 0.9841, 0.9489], ["O", 0.4582, 0.8831, 0.673], ["Ta", 0.5344, 0.8313, 0.7737], ["Ta", 0.8385, 0.5528, 0.9231], ["O", 0.1681, 0.7106, 0.8043], ["O", 0.13, 0.3421, 0.8714], ["Si", 0.0981, 0.8017, 0.8163], ["O", 0.1469, 0.3212, 0.6226], ["O", 0.5631, 0.1993, 0.757], ["O", 0.361, 0.444, 0.7716], ["O", 0.8679, 0.5367, 0.8358], ["O", 0.0128, 0.1311, 0.9062], ["Ta", 0.9058, 0.9409, 0.7819], ["O", 0.5443, 0.4787, 0.674], ["O", 0.9366, 0.753, 0.6611], ["O", 0.7349, 0.2855, 0.6193], ["O", 0.5404, 0.2628, 0.6558], ["O", 0.8939, 0.0842, 0.7642], ["O", 0.56, 0.0249, 0.9631], ["Si", 0.8861, 0.0773, 0.6834], ["O", 0.9446, 0.7669, 0.8024], ["O", 0.4152, 0.6901, 0.7496], ["O", 0.1621, 0.8541, 0.9607], ["Si", 0.4647, 0.1108, 0.8848], ["O", 0.7551, 0.4901, 0.7804], ["O", 0.5294, 0.5712, 0.7268], ["Ta", 0.9366, 0.8108, 0.7087], ["Si", 0.8127, 0.5227, 0.8682], ["O", 0.7992, 0.3889, 0.9458], ["O", 0.1579, 0.9384, 0.6163], ["Ta", 0.728, 0.6493, 0.6514], ["O", 0.8213, 0.2712, 0.7516], ["O", 0.1949, 0.7093, 0.8919], ["O", 0.3462, 0.822, 0.8463], ["Ta", 0.5757, 0.8771, 0.6453], ["O", 0.2459, 0.6689, 0.7031], ["Si", 0.9142, 0.4454, 0.6944], ["O", 0.4645, 0.5257, 0.9617], ["Si", 0.0356, 0.6885, 0.6498], ["O", 0.2016, 0.8027, 0.6545], ["O", 0.4092, 0.9565, 0.7257], ["O", 0.7471, 0.7405, 0.8363], ["O", 0.31, 0.9853, 0.8782], ["O", 0.8275, 0.6828, 0.9583], ["O", 0.275, 0.1253, 0.9611], ["O", 0.7873, 0.3175, 0.6766], ["Si", 0.2585, 0.4441, 0.8515], ["O", 0.6967, 0.8182, 0.7806], ["O", 0.4535, 0.949, 0.7805], ["O", 0.3577, 0.3656, 0.9174], ["Si", 0.1897, 0.5031, 0.7], ["Ta", 0.2291, 0.6832, 0.9316], ["Si", 0.984, 0.9755, 0.9008], ["Si", 0.2345, 0.8244, 0.8683], ["O", 0.8641, 0.1973, 0.9628], ["O", 0.0254, 0.4057, 0.7062], ["O", 0.0268, 0.1967, 0.6687], ["O", 0.2935, 0.038, 0.759], ["O", 0.5833, 0.0942, 0.8674], ["O", 0.8887, 0.9896, 0.8189], ["O", 0.2796, 0.5454, 0.9267], ["Si", 0.4527, 0.3463, 0.6481], ["O", 0.9092, 0.8374, 0.7451], ["O", 0.4624, 0.2532, 0.8774], ["O", 0.7503, 0.0187, 0.664], ["O", 0.7976, 0.4123, 0.8917], ["O", 0.646, 0.9874, 0.7472], ["O", 0.5234, 0.4763, 0.6247], ["Si", 0.7075, 0.3327, 0.6495], ["O", 0.3685, 0.2329, 0.7962], ["O", 0.4071, 0.5081, 0.8683], ["O", 0.8639, 0.497, 0.7213], ["O", 0.2218, 0.5549, 0.8382], ["Si", 0.9986, 0.2565, 0.8921], ["Si", 0.8008, 0.1194, 0.7435], ["Si", 0.8203, 0.9015, 0.8474], ["O", 0.1954, 0.3314, 0.9622], ["O", 0.6318, 0.7494, 0.6582], ["Si", 0.3231, 0.4411, 0.9432], ["O", 0.2611, 0.4521, 0.7229], ["O", 0.8448, 0.8584, 0.9173], ["O", 0.7929, 0.7335, 0.6171], ["Si", 0.5339, 0.9989, 0.9305], ["O", 0.692, 0.9783, 0.6116], ["O", 0.0015, 0.5644, 0.6714], ["Si", 0.9237, 0.3453, 0.9475], ["Ta", 0.2996, 0.8582, 0.6955], ["O", 0.2176, 0.4691, 0.6687], ["O", 0.1116, 0.8261, 0.708], ["O", 0.2788, 0.3659, 0.8246], ["Si", 0.6999, 0.0571, 0.8788], ["O", 0.0475, 0.4732, 0.9654], ["O", 0.8549, 0.1287, 0.7122], ["O", 0.5514, 0.496, 0.8082], ["O", 0.1148, 0.9711, 0.9158], ["O", 0.4605, 0.989, 0.6229], ["Si", 0.8317, 0.832, 0.9501], ["Si", 0.3892, 0.5338, 0.7439], ["Si", 0.2461, 0.0794, 0.7874], ["O", 0.888, 0.6593, 0.8881], ["O", 0.9256, 0.9551, 0.6916], ["Si", 0.5999, 0.5117, 0.7063], ["O", 0.7594, 0.4969, 0.6456], ["O", 0.4009, 0.8498, 0.9225], ["O", 0.0256, 0.6322, 0.9315], ["O", 0.6587, 0.4973, 0.857]]}, "definitions": "The barrier for holes is the channel's valence edge less the insulator's, and that for electrons is the insulator's conduction edge less the channel's. By our own rule, the glass's valence edge passes over one filled level for every 20 anions, which in oxides usually puts it 0.2 to 0.7 eV under the highest, and with nitrogen can put it further. Its conduction edge passes over up to as many empty levels that are spread over fewer than ten atoms.", "run_times": ["r²SCAN and HSE06 on the channel's crystal (4 atoms): 11 s on 16 vCPUs (Intel Xeon).", "melt, quench and vibrations of the glass with PET-MAD, 6 runs (107 atoms): 2,480 to 3,565 s each on 4 vCPUs (AMD EPYC).", "r²SCAN relaxation of the glass in the DFT code, 6 runs (107 atoms): 156 to 542 s each on 16 vCPUs (Intel Xeon).", "levels of the glass in the DFT code, once with HSE06 and twice with dielectric-dependent PBE0, 6 runs (107 atoms): 221 to 719 s each on 16 vCPUs (AMD EPYC, Intel Xeon).", "melt and quench of the insulator on the channel with PET-MAD, 10 runs (303 atoms): 1,310 to 4,990 s each on 16 vCPUs (AMD EPYC).", "r²SCAN relaxation of the stack in the DFT code, 10 runs (393 atoms): 398 to 1,501 s each on 16 vCPUs (AMD EPYC, Intel Xeon)."]}